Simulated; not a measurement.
{"formula": "CaAg2", "space_group": "Imma", "property": "plasma frequency and Fermi velocity", "method": {"name": "r²SCAN", "program": "The DFT code and BoltzTraP2 26.3.1", "known_error": "In our tests on 28 metals, its plasma frequencies missed the measured ones by 13% in the median and were mostly too high, most of all in the magnets Fe and FeSn, at 1.7 and 2.6 times the measured."}, "notes": ["BoltzTraP2 interpolated the bands from 1718 irreducible k-points. The sums over the Fermi surface are at 300 K, without spin–orbit coupling. The plasma frequency is Drude's, unscreened. All electrons are taken to have one mean free path λ, which isn't calculated. Correlations that make electrons heavier are left out."], "caution": "Some of these results are doubtful; see the notes after them.", "structure": {"cell": {"a": 4.697, "b": 7.239, "c": 8.12}, "sites": [["Ca", "4e", 0, 0.25, 0.0459], ["Ag", "8h", 0, 0.0508, 0.6627]], "relaxed_in": "r²SCAN", "starting_structure": "a calculated one from the Materials Project"}, "values": {"plasma_frequency_eV": 5.11, "rms_fermi_velocity_1e5_m_per_s": 8.16, "resistivity_times_mean_free_path_1e-16_ohm_m2": 16.0, "lowest_plasma_frequency_eV": 4.58, "highest_plasma_frequency_eV": 5.74, "resistivity_times_mean_free_path_along_best_axis_1e-16_ohm_m2": 12.6, "resistivity_times_mean_free_path_along_worst_axis_1e-16_ohm_m2": 20.5}, "ground_state": {"method": "r²SCAN", "program": "dft", "energy_above_hull_meV_per_atom": 0, "magnetic_order": "none"}, "notes_on_the_results": {"notes": ["The plasma frequency is 5.74 eV along a, 4.94 along c and 4.58 along b, with a root mean square of 5.11.", "The resistivity times λ is 12.6 × 10⁻¹⁶ Ω m² along a, 16.9 along c and 20.5 along b, with a harmonic mean of 16.0.", "A check of the slopes at some points suggests that the interpolation makes the plasma frequency about 5% too low.", "The remaining notes are on the crystal's structure and ground state.", "Learned potentials relaxed some other structures of this formula and put them higher, and DFT didn't calculate them, so one may still be lower."]}, "run_times": {"this_property": ["r²SCAN single point with band energies (6 atoms, 360 k-points, bands at 106 k-points): 10 s on 4 vCPUs (AMD EPYC).", "r²SCAN single point with band energies, 7 runs (6 atoms, 360 k-points): from 6 s (bands at 249 k-points) to 25 s (bands at 698 k-points) on 16 vCPUs, summing to 1.8 min.", "BoltzTraP2, band interpolation and Boltzmann transport, 4 runs (6 atoms, 4 bands): from 5 s (106 irreducible k-points) to 14 s (1,718 irreducible k-points) on 4 vCPUs (AMD EPYC), summing to 30 s.", "Together these used 32 vCPU-minutes."]}}